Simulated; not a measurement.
{"formula": "Cu2ZnGeTe3S", "space_group": "Cm", "property": "point defect", "of": {"defect": "F on Te's site", "site": ["Te", "2a", 0.613, 0, 0.2034]}, "method": {"name": "r²SCAN+rVV10 supercell at one k-point, searched from several starting structures in PBEsol, corrected for its size, and set against HSE06's band edges", "program": "VASP 6.6.1, with our DFT code for the band edges and the permittivity, and pydefect 0.10.1 for the correction", "known_error": "Twenty donors' levels were 0.15 eV from measured ones on average, but the seven deeper than 0.1 eV were 0.4 off and the worst 1.4; formation energies were 0.5 eV off for Schottky and Frenkel pairs, nearly all in halides, and a like calculation of neutral oxygen vacancies was 0.8 eV off; those tests had no host whose gap r²SCAN closes."}, "notes": ["Only the nearest neighbours are listed, so longer bonds may be left out.", "The remaining notes are on the crystal's structure and ground state.", "r²SCAN+rVV10 puts Cu's and Ag's filled d levels too high, so such a compound's gap is typically 0.6 to 1.1 eV too narrow, and can close."], "caution": "Some of these results are doubtful; see the notes after them.", "values": {"host_band_gap_eV": 0.49, "stable_charges": [1, -1], "transition_levels": [{"charges": "+1/-1", "above_valence_band_eV": 0.22, "below_conduction_band_eV": 0.27}], "formation_energy_with_fermi_level_at_valence_band_top_eV": {"+1": 1.3, "-1": 1.74}, "formation_energy_with_fermi_level_in_mid_gap_eV": 1.49, "growth_for_these_energies": {"favours_the_defect": "most", "chemical_potentials_from_elements_at_0_K_eV": {"F": -3.39, "Te": -0.14}, "in_equilibrium_with": ["the phases into which the crystal would decompose, in its place", "elemental Ge", "solid GeTe from Alexandria", "solid ZnS from the Materials Project", "solid Cu₃GeTe₄ (structure by analogy)", "solid Cu₅Ge₂S₇ (structure by analogy)", "solid ZnGeF₆ (structure by analogy)"]}}, "structure": {"cell": {"a": 8.185, "b": 8.263, "c": 7.051, "beta": 124.96}, "sites": [["Cu", "4b", 0, 0.2235, 0], ["Zn", "2a", 0.4655, 0, 0.4591], ["Ge", "2a", 0.0059, 0, 0.4673], ["Te", "2a", 0.613, 0, 0.2034], ["Te", "4b", 0.1221, 0.2503, 0.7407], ["S", "2a", 0.112, 0, 0.2246]], "relaxed_in": "r²SCAN+rVV10", "starting_structure": "a calculated one from the Open Quantum Materials Database"}, "ground_state": {"method": "r²SCAN+rVV10", "program": "our DFT code", "energy_above_hull_meV_per_atom": 61, "magnetic_order": "none"}, "notes_on_the_results": {"notes": ["Charges from +1 to −1 were calculated, in a supercell of 48 atoms whose images lie 10.9 Å apart. There, at one mean-value k-point, away from Γ, VASP relaxed twelve defect structures with PBEsol, and then, with r²SCAN+rVV10, the best at each charge that the defect held. A relaxation stops, often at its first step in the second functional, once it is predicted to gain under 4 meV more in the first or 8 meV in the second, and that gain is counted. One that runs out of steps may have up to 50 meV left. The size correction (after Kumagai and Oba) uses a static permittivity of 10.8 to 11.8 by axis, from our DFT code's perturbation theory with r²SCAN. That functional gives this crystal next to no gap, so the permittivity is a rough one, from a coarse k-mesh that avoids the points of high symmetry, and with the response to a field in HSE06. Of two sites it is on the one that is lowest at a charge of +1, by 0.02 eV in PBEsol. Its other charges were started only there, and on another site its levels may differ.", "Aligned by the mean electrostatic potential, HSE06's valence-band top lies 0.41 eV below r²SCAN+rVV10's, and its conduction-band bottom 0.11 eV above r²SCAN+rVV10's, whose bands overlap by 0.03 eV with the supercell's settings. Since its bands meet or nearly do, r²SCAN+rVV10's edges needn't be the same states as HSE06's, so whatever rests on them is rough. Spin–orbit coupling is left out, and may narrow that gap by up to a few tenths of an eV. Unless it is said below, a deep level stays put while those edges move, so its depth changes by that edge's shift.", "The level (+1/−1) takes more than one electron at once (negative U), and there the charge 0 lies 0.17 eV higher by a hydrogen-like estimate.", "At a charge of +1, it has 1 Ge at 1.79 Å, where Te had 2 Cu at 2.57 Å, 1 Ge at 2.64 Å and 1 Zn at 2.68 Å (of which 2 Cu are now 3.51 Å away and 1 Zn is now 3.99 Å away), and lies 1.1 Å off the site. At a charge of −1, it has 1 Zn at 1.91 Å and 1 Cu at 2.27 Å, where Te had 2 Cu at 2.57 Å, 1 Ge at 2.64 Å and 1 Zn at 2.68 Å (of which 1 Cu is now 3.73 Å away and 1 Ge is now 2.92 Å away), and lies 1.0 Å off the site.", "These energies put the crystal 61 meV per atom above its competing phases of other formulas, so it is taken as level with them, which narrows the chemical potentials' range or fixes them.", "F₂ is taken as no richer than at 1000 K and 1 bar, and all else is at 0 K. No growth is in equilibrium with so unstable a crystal. Its own atoms' chemical potentials are on average 0.06 eV higher than those that are used, and one element's may be many times that, which would shift the formation energies, but not the levels."]}, "run_times": {"this_property": ["Our DFT code, r²SCAN single point, 2 runs (8 atoms): 25 s (60 k-points) and 35 s (200 k-points) on 4 vCPUs (Intel Xeon).", "Our DFT code, r²SCAN single point with band energies, 4 runs (8 atoms): from 14 s (100 k-points, bands at 4 k-points) to 1.8 min (128 k-points, bands at 1,053 k-points) on 4 vCPUs (Intel Xeon), summing to 3.5 min.", "Our DFT code, HSE06 single point with band energies, 2 runs (8 atoms, 75 k-points): 76 s (bands at 5 k-points) and 1.9 min (bands at 3 k-points) on 16 vCPUs (AMD EPYC).", "Our DFT code, HSE06 single point (8 atoms, 75 k-points): 72 s on 16 vCPUs (AMD EPYC).", "Our DFT code, r²SCAN DFPT permittivity and Born charges with their ground state, stopped by an error (8 atoms, 45 k-points): 2.6 min on 16 vCPUs (AMD EPYC).", "Our DFT code, HSE06 DFPT permittivity and Born charges with their ground state (8 atoms, 45 k-points): 14 min on 16 vCPUs (AMD EPYC).", "Our DFT code, r²SCAN DFPT Γ-point phonons with their ground state (8 atoms, 45 k-points): 30 min on 4 vCPUs (AMD EPYC 9R45).", "pydefect, finite-size charge corrections, 11 runs: 2 to 3 s each on 4 vCPUs (AMD EPYC), summing to 24 s.", "Its runs, timed or not, include those on the perfect crystal, and any on an element, but not those behind its hull of competing phases."]}}